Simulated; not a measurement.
{"formula": "ScNbB3", "space_group": "Cmcm", "property": "relaxed structure and formation energy", "method": {"name": "r²SCAN", "program": "dft", "known_error": "On alloys and other crystals with few anions or none in our tests, it missed measured formation enthalpies by 0.05 eV per atom and volumes by 1.5% on average. Its competing phases and elements may have used any of our builds. Put on one zero, their energies agreed within 0.13 meV per atom in nine of ten, but about one magnetic run in fifty ended in another state."}, "notes": ["A learned potential took the relaxation's first steps, and DFT finished it. No distortion of lower symmetry was looked for, except any that an order of spins or orbitals brings, so the crystal may be unstable against one.", "The hull is built from a list of measured and predicted phases of these elements, in the same method. Most of those were relaxed by a learned potential and then loosely by DFT, which in a few left the potential's cell as it was.", "In our tests the cohesive energies of 22 transition metals missed by 0.4 eV per atom on average, and a compound carries its elements' errors in proportion.", "The states at the Fermi level are averaged over about 0.1 eV.", "A label such as B1 counts that element's sites, in the structure's order.", "The formation energy is relative to hcp Sc (ferromagnetic in r²SCAN, unlike the real metal; the moments lower that metal by about 40 meV per Sc atom), bcc Nb and α-rhombohedral B.", "Our list of phases has no other structure of this formula, so none was compared."], "structure": {"cell": {"a": 3.423, "b": 19.66, "c": 3.126}, "sites": [["Sc", "4c", 0, 0.07, 0.25], ["Nb", "4c", 0, 0.7965, 0.25], ["B", "4c", 0, 0.3844, 0.25], ["B", "4c", 0, 0.4773, 0.25], ["B", "4c", 0, 0.6651, 0.25]], "relaxed_in": "r²SCAN", "before_relaxation": {"source": "a calculated one from the Alexandria database", "space_group": "Cmcm", "cell": {"a": 3.428, "b": 19.709, "c": 3.135}, "sites": [["Sc", "4c", 0, 0.0696, 0.25], ["Nb", "4c", 0, 0.7968, 0.25], ["B", "4c", 0, 0.3846, 0.25], ["B", "4c", 0, 0.4774, 0.25], ["B", "4c", 0, 0.6647, 0.25]]}}, "values": {"formation_energy_eV_per_atom": -0.866, "energy_above_hull_meV_per_atom": 26, "cohesive_energy_eV_per_atom": 6.67, "band_gap_eV": 0.0, "states_at_fermi_level_per_eV_per_atom": 0.29, "unenhanced_sommerfeld_coefficient_mJ_per_K2_per_mol_of_atoms": 0.68, "density_g_per_cm3": 5.38, "volume_Å3_per_atom": 10.52, "magnetic_order": "none", "dimensions_of_bonding": 3, "is_polar": false, "nearest_neighbours_Å": {"B–B": 1.8, "Nb–B": 2.43, "Sc–B": 2.49}, "neighbours": {"Sc": "12 B (4 at 2.49, 6 at 2.50 and 2 at 2.53 Å), 2 Nb at 3.06 Å and 6 Sc (2 at 3.13, 2 at 3.16 and 2 at 3.42 Å)", "Nb": "7 B (2 at 2.43, 4 at 2.44 and 1 at 2.58 Å), 8 Nb (4 at 2.95, 2 at 3.13 and 2 at 3.42 Å) and 2 Sc at 3.06 Å", "B1": "3 B (1 at 1.83 and 2 at 1.84 Å), 2 Nb at 2.43 Å and 4 Sc at 2.49 Å", "B2": "3 B (2 at 1.80 and 1 at 1.83 Å) and 6 Sc at 2.50 Å", "B3": "2 B at 1.84 Å (116° apart), 5 Nb (4 at 2.44 and 1 at 2.58 Å) and 2 Sc at 2.53 Å"}, "lowest_mixture_of_other_formulas": [{"formula": "Sc2NbB6", "space_group": "P6/mmm", "share_of_atoms": 0.72, "formation_energy_eV_per_atom": -0.956, "structure_is_from": "Alexandria"}, {"formula": "NbB", "space_group": "Cmcm", "share_of_atoms": 0.24, "formation_energy_eV_per_atom": -0.851, "structure_is_from": "the Materials Project"}, {"formula": "Sc", "share_of_atoms": 0.04}], "energy_above_that_mixture_meV_per_atom": 26}, "notes_on_the_results": {"notes": ["The relaxed crystal is itself among the listed phases, one from Alexandria.", "No lower state came from starting with parallel or opposed spins.", "Its electrons could fill whole bands, but these overlap the next by at least 1.99 eV."]}, "run_times": {"relaxation_and_ground_state": ["The learned potential PET-MAD, first guess at the structure, which DFT may not use (10 atoms): 10 s on 4 vCPUs (Intel Xeon).", "r²SCAN single point, 9 runs (10 atoms): from 6 s (280 k-points, light settings) to 17 s (280 k-points, spin-polarised, light settings) on 4 vCPUs (AMD EPYC), summing to 98 s.", "r²SCAN single point, 4 runs (20 atoms, spin-polarised, light settings): from 7 s (140 k-points) to 19 s (162 k-points) on 16 vCPUs (AMD EPYC), summing to 47 s.", "r²SCAN relaxation (10 atoms, 336 k-points, 6 steps): 10 s on 16 vCPUs (AMD EPYC).", "r²SCAN single point with band energies (10 atoms, 440 k-points, bands at 345 k-points): 7 s on 16 vCPUs (AMD EPYC).", "Together these used 24 vCPU-minutes."]}}